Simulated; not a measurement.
{"formula": "Sr3Sc2Si3O12", "space_group": "Ia-3d", "property": "spin–orbit splittings at the band edges", "method": {"name": "r²SCAN with spin–orbit coupling", "program": "dft", "known_error": "In our tests on 11 semiconductors with no atom heavier than tellurium, r²SCAN's split-off energies were typically 5% under the measured ones (in Carrier and Wei, arXiv:cond-mat/0403409), while its gaps are usually too narrow, and its spin splittings have had only one test against measurement (Sakano et al., arXiv:1205.3005)."}, "notes": ["The bands, and so the gap, were made self-consistent with spin–orbit coupling, with no atom moved.", "The crystal has an inversion, which with time reversal keeps every level twofold, so no band's spins are split.", "The remaining notes are on the crystal's structure and ground state.", "The gap in r²SCAN is typically 20 to 30% too narrow, by our tests."], "structure": {"cell": {"a": 12.548}, "sites": [["Sr", "24c", 0.125, 0, 0.25], ["Sc", "16a", 0, 0, 0], ["Si", "24d", 0.375, 0, 0.25], ["O", "96h", 0.0437, 0.0454, 0.6569]], "relaxed_in": "r²SCAN", "starting_structure": "a guess, made by putting other elements into another crystal's structure, and relaxing or resizing it with learned potentials"}, "values": {"r²SCAN_gap_without_the_coupling_eV": 4.3, "r²SCAN_gap_with_the_coupling_eV": 4.3, "valence_top_at": "Γ", "conduction_bottom_at": "Γ", "valence_spin_splitting_meV": 0, "valence_spin_splitting_coefficient_α_eV_Å": 0, "conduction_spin_splitting_meV": 0, "conduction_spin_splitting_coefficient_α_eV_Å": 0}, "ground_state": {"method": "r²SCAN", "program": "dft", "energy_above_hull_meV_per_atom": 4, "magnetic_order": "none"}, "notes_on_the_results": {"notes": ["Without the coupling, neither edge is a threefold level that lies clear of the other bands, so no split-off energy is given."]}, "run_times": {"this_property": ["r²SCAN+SOC single point with band energies (80 atoms, 3×3×3 k-mesh, with a search for the band edges over many further k-points): 61 s on 16 vCPUs (AMD EPYC)."]}}